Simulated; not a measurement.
{"formula": "Li2Sr2PuN4", "space_group": "C2/m", "property": "refractive index and optical absorption", "method": {"name": "r²SCAN by independent particles, moved to HSE06's gap, without excitons, local fields, phonons or spin–orbit coupling", "program": "dft", "known_error": "We have no test on magnets, and in our tests on 54 other crystals with direct gaps over 1.2 eV, it missed the refractive index measured below the gap by 3% on average."}, "notes": ["Spin–orbit coupling, which is left out, splits a partly filled f shell, and may change the gap and this spectrum markedly.", "The onsets share the error of HSE06's gap. We have no test on such magnets, and in our tests on four magnetic dioxides of actinides HSE06 missed the measured gap by 0.3 eV on average.", "The remaining notes are on the crystal's structure and ground state.", "A partly filled 5f shell has several states in r²SCAN, and a calculation can end in one that is up to 0.1 eV per atom above the lowest, with another gap and another ranking of the magnetic orders.", "r²SCAN puts the filled 5f levels of plutonium too high and the empty ones too low, so the real gap may be much wider than r²SCAN's.", "r²SCAN can choose the wrong magnetic order, or give one to a crystal that really has none."], "caution": "Some of these results are doubtful; see the notes after them.", "values": {"refractive_index_at_long_wavelengths": 2.99, "electronic_permittivity": 9.27, "refractive_index_at_589_nm": 2.18, "refractive_index_at_589_nm_by_polarisation": {"along b": 0.75, "at 9° from c": 2.73, "nearly perpendicular to the bc plane": 3.06}, "birefringence_at_long_wavelengths": 1.312, "birefringence_at_589_nm": 2.315, "abbe_number": null, "onset_of_direct_absorption_at_1_per_μm_eV": 1.72, "onset_above_band_gap_eV": 0.15, "onset_of_direct_absorption_at_10_per_μm_eV": 1.72, "direct_absorption_at_589_nm_per_μm": 26, "efficiency_of_an_ideal_solar_cell_0.5_μm_thick_by_direct_absorption_percent": 25.5}, "structure": {"cell": {"a": 12.129, "b": 3.457, "c": 6.181, "beta": 112.63}, "sites": [["Li", "4i", 0.32, 0, 0.0125], ["Sr", "4i", 0.1401, 0, 0.5727], ["Pu", "2a", 0, 0, 0], ["N", "4i", 0.1878, 0, 0.1671], ["N", "4i", 0.4854, 0, 0.2291]], "relaxed_in": "r²SCAN", "starting_structure": "a calculated one from the Alexandria database"}, "ground_state": {"method": "r²SCAN", "program": "dft", "energy_above_hull_meV_per_atom": 52, "magnetic_order": "antiferromagnetic", "kind_of_order_is_decided_in_this_method": false}, "notes_on_the_results": {"notes": ["Every transition is moved up by 1.28 eV, which makes the least direct gap 1.72 eV, as in HSE06. The band gap in HSE06 is 1.56 eV, and without phonons nothing is absorbed between the two.", "The transition across r²SCAN's least direct gap is weak: its Kane energy 2|p|²/m is 0.53 eV, as a mean over polarisations. No transition at that point up to 3.0 eV higher has a mean Kane energy of 1 eV. But absorption is strong just above that gap, so the transition across the least direct gap doesn't describe the edge.", "Some polarisation reaches 1 per μm at 1.72 eV, and at 2.44 eV all of them do, a spread of 0.72 eV. The first polarisation lies along b and the last perpendicular to the bc plane, 90° apart.", "Up to 9 eV, the mean ε₂, smoothed by 0.1 eV, has peaks of 22 at 1.8 eV and 9.2 at 5.8 eV.", "Light of 589 nm lies above the direct gap, so the index there is the real part of a complex one, which we haven't tested and which can change fast with the wavelength. The mean index doesn't rise from 656 nm to 486, where it is 2.59 and 2.43, so it has no Abbe number.", "The mean indices, the absorption, its onsets and the efficiency are from n and k averaged over the three principal polarisations, whose permittivities are the eigenvalues of the complex tensor. The electronic permittivity is the mean of those eigenvalues in the static limit, and so needn't be the mean index squared. At 589 nm the three polarisations have indices of 0.75, 2.73 and 3.06, and coefficients 4πk/λ of 75, 0.10 and 1.7 per μm. The onsets that are given for single polarisations are for linear ones, which needn't be these. Where the polarisations differ much, a real film or powder can be far from their mean, depending on its grains' size and orientation. For the first polarisation, ε₁ is negative, and a flat face would reflect 81% of the light, so the coefficient says how fast light dies away inside the crystal, and not how much of a beam is absorbed. Strong transitions at lower photon energies push at least one polarisation's ε₁ near or below zero there. Local fields and those transitions' lifetimes would move and weaken that resonance, so the values at this wavelength are only rough.", "Sunlight (AM1.5G) offers 26.8 mA/cm² above the band gap of 1.56 eV, of which a film 500 nm thick on a mirror, with no reflection at its front, absorbs 22.0 by direct transitions. With only the radiative loss of a perfect absorber with that gap, a film's efficiency would be 25.5%. That is as uncertain as the absorption near the edge.", "The shift exceeds the gap that it corrects, so the strength of the absorption near the edge is uncertain. Where that absorption is strong, the index is uncertain too, even at long wavelengths. In a magnet one shift for all transitions is crude, and those within an ion's own shell, which colour many such crystals, are missing. With Pu, spin–orbit coupling could lower the edge by anything from almost nothing to about 1.2 eV, and no value from this spectrum is corrected for that. If p, d or f levels of Pu form a band edge, spin–orbit coupling mixes them, which can brighten a weak or forbidden transition, though not one that parity forbids, and can shrink the spread between polarisations. r²SCAN misplaces the f levels of Pu, so the transitions from or to them are unreliable.", "The remaining notes are on the crystal's structure and ground state.", "The ground state's moments on plutonium are the spins alone, without the orbital moments that spin–orbit coupling brings. The real moments on plutonium, and their order, may be quite different, or they may vanish."]}, "run_times": {"this_property": ["HSE06 single point with band energies (18 atoms, 36 k-points, bands at 7 k-points, spin-polarised): 5.5 min on 16 vCPUs (Intel Xeon).", "PBEsol+U single point, 6 runs (18 atoms, 24 k-points, spin-polarised): 20 s to 5.3 min each on 4 vCPUs (Intel Xeon), summing to 7.8 min.", "PBEsol+U single point (18 atoms, 24 k-points, spin-polarised): 69 s on 16 vCPUs (Intel Xeon).", "PBEsol+U search for the lowest filling of the orbitals (18 atoms, 24 k-points, spin-polarised, light settings): 5.0 min on 4 vCPUs (Intel Xeon).", "HSE06 single point (18 atoms, 36 k-points, spin-polarised): 3.9 min on 16 vCPUs (Intel Xeon).", "r²SCAN single point with independent-particle optics, 2 runs (18 atoms, 216 k-points, spin-polarised): 58 s (1 k-point for the optics, 65 empty bands) and 23 min (97 empty bands, k·p interpolation between the k-points) on 16 vCPUs (Intel Xeon).", "Together these used 10 vCPU-hours."]}}